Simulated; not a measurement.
{"formula": "Ba2MgCu2", "space_group": "R-3m", "property": "plasma frequency and Fermi velocity", "method": {"name": "r²SCAN+rVV10", "program": "The DFT code and BoltzTraP2 26.3.1", "known_error": "In our tests on 28 metals, its plasma frequencies missed the measured ones by 13% in the median and were mostly too high, most of all in the magnets Fe and FeSn, at 1.7 and 2.6 times the measured."}, "notes": ["BoltzTraP2 interpolated the bands from 512 irreducible k-points. The sums over the Fermi surface are at 300 K, without spin–orbit coupling. The plasma frequency is Drude's, unscreened. All electrons are taken to have one mean free path λ, which isn't calculated. Correlations that make electrons heavier are left out.", "These are the figures of the magnetic order that is given, and can change much with that order."], "structure": {"cell": {"a": 4.527, "c": 28.499}, "sites": [["Ba", "6c", 0, 0, 0.4272], ["Mg", "3a", 0, 0, 0], ["Cu", "6c", 0, 0, 0.3199]], "relaxed_in": "r²SCAN+rVV10", "starting_structure": "a calculated one from the Alexandria database"}, "values": {"plasma_frequency_eV": 2.85, "rms_fermi_velocity_1e5_m_per_s": 3.58, "resistivity_times_mean_free_path_1e-16_ohm_m2": 25.2, "lowest_plasma_frequency_eV": 2.37, "highest_plasma_frequency_eV": 3.06, "resistivity_times_mean_free_path_along_best_axis_1e-16_ohm_m2": 22.8, "resistivity_times_mean_free_path_along_worst_axis_1e-16_ohm_m2": 31.7}, "ground_state": {"method": "r²SCAN+rVV10", "program": "dft", "energy_above_hull_meV_per_atom": 65, "magnetic_order": "antiferromagnetic"}, "notes_on_the_results": {"notes": ["The plasma frequency is 3.06 eV in the ab plane and 2.37 along c, with a root mean square of 2.85. On their own k-mesh, these sums have 0.82 states per eV and atom at the Fermi level.", "The resistivity times λ is 22.8 × 10⁻¹⁶ Ω m² in the ab plane and 31.7 along c, with a harmonic mean of 25.2.", "The remaining notes are on the crystal's structure and ground state.", "Each spin is spread over several atoms or lies between them. The spin density's absolute value adds up to 0.90 μB per formula unit, and the moments within atomic spheres, without their signs, to 0.03. The state that counts as parallel spins has a net moment of 0.99 μB per formula unit. DFT often gives a metal weak moments that the real one lacks, so this one's may not be real."]}, "run_times": {"this_property": ["r²SCAN+rVV10 single point with band energies, 3 runs (10 atoms, 289 k-points, spin-polarised): from 67 s (bands at 72 k-points) to 3.4 min (bands at 165 k-points) on 4 vCPUs (Intel Xeon), summing to 6.5 min.", "r²SCAN+rVV10 single point with band energies, 4 runs (10 atoms, 289 k-points, spin-polarised): from 50 s to 93 s (both of those: bands at 320 k-points) on 16 vCPUs (Intel Xeon), summing to 4.8 min.", "BoltzTraP2, band interpolation and Boltzmann transport, 4 runs (10 atoms, 12 bands): from 6 s (165 irreducible k-points) to 14 s (512 irreducible k-points) on 4 vCPUs, summing to 40 s.", "Together these used 1.8 vCPU-hours."]}}